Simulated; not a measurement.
{"formula": "SrMn2P2", "space_group": "I4/mmm", "property": "Bader charges", "method": {"name": "r²SCAN, with Bader's analysis of the density", "program": "our DFT code", "known_error": "In our tests on over 100 crystals, our DFT code's and VASP's mean charges of an element differed by 0.01 e in the median, and by about 0.3 e at most, in perchlorates, where our DFT code's match a calculation with all the electrons."}, "notes": ["A Bader charge is not an oxidation state: in a salt it's usually smaller, and in an alloy it also counts how the atoms share the space.", "Our own script averages the atoms' charges, and gives any maximum of the density on a bond between two like atoms of a non-metal or metalloid to those atoms.", "The remaining notes are on the crystal's structure and ground state.", "r²SCAN can choose the wrong magnetic order, or give one to a crystal that really has none."], "caution": "The crystal's structure or ground state is in some doubt; see the notes after the results.", "structure": {"cell": {"a": 3.967, "c": 12.556}, "sites": [["Sr", "2a", 0, 0, 0], ["Mn", "4d", 0, 0.5, 0.25], ["P", "4e", 0, 0, 0.3605]], "relaxed_in": "r²SCAN", "starting_structure": "a calculated one from the Open Quantum Materials Database"}, "values": {"mean_charges_e": {"Sr": 1.49, "Mn": 0.79, "P": -1.53}, "mean_basin_volumes_Å3": {"Sr": 19.5, "Mn": 12.6, "P": 27.0}}, "ground_state": {"method": "r²SCAN", "program": "our DFT code", "energy_above_hull_meV_per_atom": 0, "magnetic_order": "antiferromagnetic"}, "notes_on_the_results": {"notes": ["The remaining notes are on the crystal's structure and ground state.", "Without a U, the gap in r²SCAN of a compound with moments on an open d shell can be several times too narrow."]}, "run_times": {"this_property": ["Our DFT code, r²SCAN single point with Bader charges (5 atoms, 400 k-points, spin-polarised): 14 s on 4 vCPUs (AMD EPYC)."]}}